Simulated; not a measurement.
{"formula": "In2SeS", "space_group": "P3m1", "property": "electronic permittivity and Born charges", "method": {"name": "HSE06 perturbation theory, with the ions held, on the structure from r²SCAN+rVV10", "program": "dft", "known_error": "In our tests of HSE06 on 19 crystals without moments, the electronic permittivity was typically 2% from the measured one, and at worst 35% too low."}, "notes": ["The indices and the reflectance, at normal incidence, hold well below the gap and above the vibrations, and the polarisability is by Clausius and Mossotti's relation. A single permittivity is a mean over directions, and the single index and the reflectance follow from the mean electronic permittivity. The principal indices are listed lowest first, and the birefringence is their spread.", "Tensors have x along a and y in the plane of a and b, and a Born tensor is that of the atom at its site's listed position, with a row for each direction of the field. An element's sites are numbered in the structure's order.", "The structure's stability wasn't tested in HSE06."], "caution": "Some of these results are doubtful; see the notes after them.", "structure": {"cell": {"a": 4.01, "c": 9.244}, "sites": [["In", "1a", 0, 0, 0], ["In", "1b", "1/3", "2/3", 0.4262], ["Se", "1a", 0, 0, 0.5609], ["S", "1b", "1/3", "2/3", 0.1664]], "relaxed_in": "r²SCAN+rVV10", "starting_structure": "a calculated one from the Alexandria database"}, "values": {"electronic_permittivity": 6.17, "refractive_index": 2.48, "principal_refractive_indices": [2.313, 2.564, 2.564], "birefringence": 0.252, "reflectance_below_the_gap": 0.181, "electronic_polarisability_Å3_per_formula_unit": 19.4, "electronic_permittivity_tensor": [[6.58, 0, 0], [0, 6.58, 0], [0, 0, 5.35]], "born_charges_e": [{"site": "In1", "mean": 1.41, "tensor": [[1.59, 0, 0], [0, 1.59, 0], [0, 0, 1.05]]}, {"site": "In2", "mean": 2.35, "tensor": [[2.66, 0, 0], [0, 2.66, 0], [0, 0, 1.72]]}, {"site": "Se", "mean": -1.86, "tensor": [[-2.4, 0, 0], [0, -2.4, 0], [0, 0, -0.8]]}, {"site": "S", "mean": -1.9, "tensor": [[-1.86, 0, 0], [0, -1.86, 0], [0, 0, -1.97]]}]}, "ground_state": {"method": "r²SCAN+rVV10", "program": "dft", "energy_above_hull_meV_per_atom": 159, "magnetic_order": "none"}, "notes_on_the_results": {"notes": ["Where the gap without exact exchange is narrow or closed, as it is here, HSE06's electronic permittivity can be far off.", "The remaining notes are on the crystal's structure and ground state.", "In a separate calculation of its elastic constants at 0 K, a strain lowered the structure's energy, so it came out mechanically unstable. These values are for it undistorted.", "At its size, the gap in r²SCAN+rVV10 is typically 20 to 40% too narrow, by our tests, and can be under half the real one."]}, "run_times": {"this_property": ["HSE06 single point (4 atoms, 50 k-points): 9 s on 16 vCPUs (AMD EPYC).", "HSE06 DFPT permittivity and Born charges with their ground state (4 atoms, 50 k-points, 256-point k-mesh for the field's response in a reduced basis, 1,176-point k-mesh for the sum of the electric susceptibility, 18-point k-mesh for the exact exchange in that response): 8.1 min on 32 vCPUs (AMD EPYC).", "Together these used 4.4 vCPU-hours."]}}